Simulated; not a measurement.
{"formula": "Rb4Ce3InSe8", "space_group": "R-3m", "property": "relaxed structure and formation energy", "method": {"name": "r²SCAN+rVV10", "program": "dft", "known_error": "On compounds with a large volume per atom in our tests, it missed measured formation enthalpies by 0.06 eV per atom and volumes by 1.7% on average. Its competing phases and elements may have used any of our builds. Put on one zero, their energies agreed within 0.13 meV per atom in nine of ten, but about one magnetic run in fifty ended in another state."}, "notes": ["A learned potential took the relaxation's first steps, and DFT finished it. No distortion of lower symmetry was looked for, except any that an order of spins or orbitals brings, so the crystal may be unstable against one.", "The hull is built from a list of measured and predicted phases of these elements, in the same method. Most of those were relaxed by a learned potential and then loosely by DFT, which in a few left the potential's cell as it was.", "The states at the Fermi level are averaged over about 0.1 eV.", "A label such as Rb1 counts that element's sites, in the structure's order.", "The formation energy is relative to bcc Rb, fcc Ce, fcc In and trigonal Se.", "Our list of phases has no other structure of this formula, so none was compared.", "r²SCAN leaves the 4f electron of trivalent Ce at the Fermi level, which can make an insulator a metal. A partly filled 4f shell has several states in r²SCAN, and a calculation can end in one that is up to 0.1 eV per atom above the lowest.", "r²SCAN+rVV10 can give a metal moments that are too large, or that the real one lacks, and can choose the wrong order.", "The moment on Ce is the spin alone, without the orbital moment, which opposes the spin and is usually larger."], "caution": "Some of these results are doubtful; see the notes after them.", "values": {"formation_energy_eV_per_atom": -1.741, "energy_above_hull_meV_per_atom": 51, "cohesive_energy_eV_per_atom": 4.28, "band_gap_eV": 0.0, "states_at_fermi_level_per_eV_per_atom": 0.36, "unenhanced_sommerfeld_coefficient_mJ_per_K2_per_mol_of_atoms": 0.86, "density_g_per_cm3": 4.91, "volume_Å3_per_atom": 31.87, "magnetic_order": "ferromagnetic", "kind_of_order_is_decided_in_this_method": false, "net_moment_μB_per_formula_unit": 2.88, "dimensions_of_bonding": 3, "is_polar": false, "nearest_neighbours_Å": {"In–Se": 2.87, "Ce–Se": 2.97, "Rb–Se": 3.41}, "neighbours": {"Rb1": "6 Se at 3.51 Å [RbSe₆ octahedron, angles 79 to 101°]", "Rb2": "6 Se (4 at 3.41 and 2 at 3.42 Å) [RbSe₆ octahedron, angles 75 to 105°]", "Ce": "6 Se (2 at 2.97 and 4 at 2.99 Å) [CeSe₆ octahedron, angles 83 to 97°]", "In": "6 Se at 2.87 Å [InSe₆ octahedron]", "Se1": "3 Ce at 2.97 Å and 3 Rb at 3.42 Å", "Se2": "1 In at 2.87 Å, 2 Ce at 2.99 Å and 3 Rb (2 at 3.41 and 1 at 3.51 Å)"}, "lowest_mixture_of_other_formulas": [{"formula": "RbCeSe2", "space_group": "R-3m", "share_of_atoms": 0.75, "formation_energy_eV_per_atom": -2.017, "structure_is_from": "the Materials Project"}, {"formula": "RbInSe2", "space_group": "C2/c", "share_of_atoms": 0.25, "formation_energy_eV_per_atom": -1.116, "structure_is_from": "the Materials Project"}], "energy_above_that_mixture_meV_per_atom": 51}, "structure": {"cell": {"a": 8.632, "c": 23.703}, "sites": [["Rb", "3a", 0, 0, 0], ["Rb", "9e", 0.5, 0, 0], ["Ce", "9d", 0.5, 0, 0.5], ["In", "3b", 0, 0, 0.5], ["Se", "6c", 0, 0, 0.2348], ["Se", "18h", 0.1726, 0.8274, 0.1003]], "relaxed_in": "r²SCAN+rVV10", "before_relaxation": {"source": "a calculated one from the Alexandria database", "space_group": "R-3m", "cell": {"a": 8.785, "c": 23.778}, "sites": [["Rb", "3a", 0, 0, 0], ["Rb", "9e", 0.5, 0, 0], ["Ce", "9d", 0.5, 0, 0.5], ["In", "3b", 0, 0, 0.5], ["Se", "6c", 0, 0, 0.2331], ["Se", "18h", 0.1639, 0.8361, 0.1017]]}}, "notes_on_the_results": {"notes": ["Another state ties with parallel spins, which are shown by convention.", "Through its 6 Se, Ce shares edges with 4 Ce and 2 In. Through its 6 Se, In shares edges with 6 Ce. That count leaves out Rb.", "The magnetic order is undecided, since the lowest states are too close to rank with confidence."]}, "run_times": {"relaxation_and_ground_state": ["The learned potential PET-MAD, first guess at the structure, which DFT may not use (16 atoms): 17 s on 4 vCPUs (AMD EPYC).", "r²SCAN+rVV10 single point (16 atoms, 25 k-points, spin-polarised): 4.4 min on 4 vCPUs (Intel Xeon).", "r²SCAN+rVV10 single point, 3 runs (spin-polarised): from 6.9 min (16 atoms, 448 k-points) to 15 min (32 atoms, 49 k-points, light settings) on 16 vCPUs (Intel Xeon), summing to 37 min.", "r²SCAN+rVV10 relaxation (16 atoms, 108 k-points, spin-polarised, 6 steps): 9.1 min on 16 vCPUs (Intel Xeon).", "r²SCAN+rVV10 single point, 6 runs: from 15 s (16 atoms, 98 k-points, spin-polarised, light settings) to 3.5 min (32 atoms, 256 k-points, spin-polarised) on 16 vCPUs (Intel Xeon), summing to 8.4 min.", "r²SCAN+rVV10 single point with band energies (16 atoms, 8×8×8 k-mesh, bands at 60 k-points, spin-polarised): 2.2 min on 16 vCPUs (Intel Xeon).", "Together these used 16 vCPU-hours."]}}